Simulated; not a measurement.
{"material": "amorphous Ta₇₄Si₂₆", "nominal_atomic_percent": {"Si": 26.0, "Ta": 74.0}, "how_its_cells_were_made": "The learned potential PET-MAD-S 1.6 cooled 6 melts of about 100 atoms (starting temperature 3200 to 3400 K) at 36 to 38 K/ps, with its pressure corrected to DFT's, to 45% of their starting temperature, and then to 300 K in a few ps. VASP, in r²SCAN at one k-point, without spin, then relaxed each glass's atoms and volume at 0 K. So fast a quench leaves more disorder than a real glass has, and the composition may really crystallise or unmix.", "cell": "Number 3 of 6. One cell's values scatter about the glass's.", "atoms_in_the_cell": {"Si": 26, "Ta": 74}, "structure": {"method": "A learned potential's quench, relaxed in r²SCAN by VASP.", "cubic_cell_side_angstrom": 11.956, "positions_angstrom": {"Si": [[11.83, 4.71, 6.06], [10.98, 6.8, 3.79], [1.49, 11.21, 3.46], [0.75, 6.78, 8.38], [5.23, 11.64, 2.75], [4.87, 10.95, 9.86], [4.07, 3.07, 1.19], [1.27, 11.78, 8.15], [2.68, 3.5, 9.1], [1.88, 8.3, 9.9], [0.41, 1.51, 3.38], [9.77, 4.36, 9.86], [4.0, 4.79, 5.05], [5.75, 9.66, 5.97], [9.22, 4.54, 1.46], [3.05, 7.99, 3.17], [7.54, 7.77, 5.25], [10.48, 9.8, 6.14], [4.44, 5.98, 11.93], [8.55, 1.22, 4.66], [10.98, 1.38, 0.01], [7.88, 7.4, 9.41], [9.14, 11.28, 9.13], [4.57, 6.45, 7.58], [5.86, 1.67, 7.63], [0.88, 5.29, 1.72]], "Ta": [[9.25, 5.52, 5.33], [3.25, 10.08, 1.6], [11.5, 11.36, 10.42], [7.17, 6.07, 7.19], [10.88, 0.24, 7.12], [5.24, 7.5, 1.95], [8.38, 2.94, 11.61], [0.07, 6.57, 10.85], [8.32, 6.67, 2.66], [10.86, 11.52, 4.19], [4.88, 4.03, 7.87], [0.27, 4.39, 9.15], [0.86, 2.5, 7.41], [3.14, 1.19, 3.01], [8.95, 6.12, 11.45], [9.89, 1.69, 2.27], [1.72, 3.47, 4.47], [1.67, 0.65, 5.61], [6.34, 5.58, 4.16], [5.52, 8.54, 8.51], [4.56, 7.41, 5.21], [10.56, 10.53, 1.38], [2.32, 10.85, 10.33], [4.88, 3.21, 10.69], [9.76, 3.65, 7.38], [5.95, 5.74, 9.82], [6.5, 9.37, 3.47], [8.61, 8.93, 7.58], [6.68, 7.54, 11.66], [6.5, 4.78, 1.14], [2.66, 8.19, 7.29], [10.1, 6.47, 8.32], [5.96, 10.67, 0.54], [8.06, 11.52, 2.7], [10.83, 2.37, 5.23], [11.07, 4.27, 3.25], [3.85, 2.3, 6.03], [6.64, 0.94, 10.22], [1.2, 1.79, 10.48], [10.16, 1.84, 9.55], [1.55, 6.32, 4.3], [3.64, 10.8, 7.18], [1.0, 9.99, 5.79], [7.46, 3.52, 8.91], [8.29, 9.09, 1.11], [9.61, 8.94, 3.75], [5.16, 3.01, 3.56], [1.06, 11.87, 0.99], [6.56, 11.12, 7.85], [10.79, 7.34, 1.28], [3.63, 10.21, 4.45], [8.0, 3.46, 3.34], [11.71, 7.51, 6.14], [11.24, 3.99, 0.01], [4.2, 8.74, 11.12], [5.87, 0.4, 5.22], [8.69, 11.83, 11.8], [8.32, 1.22, 7.31], [7.06, 3.34, 5.95], [2.24, 4.35, 11.57], [9.88, 8.88, 10.65], [0.58, 8.94, 2.93], [8.17, 10.66, 5.42], [3.07, 6.08, 9.66], [6.38, 1.65, 1.19], [11.75, 9.33, 8.5], [7.22, 9.88, 10.21], [3.5, 5.25, 2.47], [2.25, 7.21, 0.8], [1.31, 2.69, 1.41], [2.32, 5.2, 6.96], [0.62, 9.25, 11.89], [3.63, 1.07, 8.81], [3.82, 0.72, 11.92]]}}, "density": {"method": "The volume that VASP's r²SCAN gave after the learned potential's quench.", "known_error": "Against 31 measured amorphous metals it was 3% high on average, and its root-mean-square error in a change was 9%.", "g_per_cm3": 13.7}, "resistivity": {"method": "Calculated by the Kubo–Greenwood formula, in r²SCAN without spin, by our plane-wave PAW DFT code, at 500 eV on a shifted 3×3×3 mesh. The formula's delta function is broadened to a half-width of 0.1 eV at 1/e of its height. The conductivity is averaged over the axes. The structure is VASP's relaxed one, with no thermal motion, so the temperature enters only by the Fermi function. Spin–orbit coupling, localisation beyond the cell, and a real sample's impurities, voids and surfaces are left out.", "known_error": "It narrowly missed our bar on 93 measured amorphous metals with under 40% of Mn, Fe and Co. It was about 10% low on average, and the root-mean-square error of the logarithm was 26% (32% among films), against 53% for one constant. By a split made afterwards, the 71 that are based on transition metals give 21% against 28%, with 83% of clearly different pairs in the right order, where our bar is 85%. All ten that measure over 300 µΩ cm came out at 0.4 to 0.7 of that. Only one of the 93 held nitrogen, and none was a boride or phosphide of an early transition metal.", "cautions": ["Some of these results are doubtful; see the notes after them."], "at_300_k_microohm_cm": 201.0, "at_other_broadenings_microohm_cm": {"0.05 eV": 227.0, "0.2 eV": 188.0, "0.4 eV": 176.0}, "notes_on_the_results": {"cautions": ["In this cell, the program found no broadening at which the conductivity is level at 300 K.", "The ten checked alloys that were calculated at over 200 µΩ cm came out at 0.5 to 1.4 of their measured values, and mostly too low."]}}, "density_of_states": {"method": "Our sums over the same levels, in r²SCAN without spin, by our plane-wave PAW DFT code, each broadened by exp(−x²/s²) with s = 0.15 eV, and counting both spins.", "known_error": "It wasn't checked against measurements. A measured Sommerfeld coefficient is larger than the bare one, by the electrons' coupling to vibrations and spins.", "at_the_fermi_level_per_ev_and_atom": 0.57}, "run_times": ["r²SCAN ground state and Kubo–Greenwood sums in our DFT code (100 atoms): 276 s on 16 vCPUs (AMD EPYC)."]}